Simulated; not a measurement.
{"formula": "Cu2Ag3Zn4", "space_group": "C2/m", "property": "relaxed structure and formation energy", "method": {"name": "r²SCAN", "program": "dft", "known_error": "On alloys and other crystals with few anions or none in our tests, it missed measured formation enthalpies by 0.05 eV per atom and volumes by 1.5% on average. Its competing phases and elements may have used any of our builds. Put on one zero, their energies agreed within 0.13 meV per atom in nine of ten, but about one magnetic run in fifty ended in another state."}, "notes": ["The hull is built from a list of measured and predicted phases of these elements, in the same method. Most of those were relaxed by a learned potential and then loosely by DFT, which in a few left the potential's cell as it was.", "In our tests the cohesive energies of 22 transition metals missed by 0.4 eV per atom on average, and a compound carries its elements' errors in proportion.", "The states at the Fermi level are averaged over about 0.1 eV.", "A label such as Ag1 counts that element's sites, in the structure's order.", "The formation energy is relative to fcc Cu, fcc Ag and hcp Zn.", "Our list of phases has no other structure of this formula, so none was compared."], "caution": "Some of these results are doubtful; see the notes after them.", "structure": {"cell": {"a": 9.682, "b": 3.042, "c": 9.247, "beta": 107.53}, "sites": [["Cu", "4i", 0.3287, 0, 0.7846], ["Ag", "2a", 0, 0, 0], ["Ag", "4i", 0.3418, 0, 0.434], ["Zn", "4i", 0.0188, 0, 0.3201], ["Zn", "4i", 0.3279, 0, 0.1156]], "relaxed_in": "r²SCAN", "before_relaxation": {"source": "a calculated one from the Alexandria database", "space_group": "C2/m", "cell": {"a": 9.296, "b": 3.526, "c": 8.707, "beta": 107.08}, "sites": [["Cu", "4i", 0.3326, 0, 0.785], ["Ag", "2a", 0, 0, 0], ["Ag", "4i", 0.3363, 0, 0.4328], ["Zn", "4i", 0.0138, 0, 0.3267], ["Zn", "4i", 0.3286, 0, 0.1126]]}}, "values": {"formation_energy_eV_per_atom": -0.017, "energy_above_hull_meV_per_atom": 66, "cohesive_energy_eV_per_atom": 2.49, "band_gap_eV": 0.0, "states_at_fermi_level_per_eV_per_atom": 0.23, "unenhanced_sommerfeld_coefficient_mJ_per_K2_per_mol_of_atoms": 0.54, "density_g_per_cm3": 9.11, "volume_Å3_per_atom": 14.43, "magnetic_order": "none", "dimensions_of_bonding": 3, "is_polar": false, "nearest_neighbours_Å": {"Cu–Zn": 2.51, "Cu–Ag": 2.65}, "neighbours": {"Cu": "5 Zn (4 at 2.51 and 1 at 3.06 Å), 4 Ag (2 at 2.65 and 2 at 2.67 Å) and 2 Cu at 3.04 Å", "Ag1": "4 Cu at 2.65 Å, 8 Zn (4 at 2.70, 2 at 2.91 and 2 at 3.03 Å) and 2 Ag at 3.04 Å", "Ag2": "2 Cu at 2.67 Å, 6 Zn (4 at 2.73, 1 at 2.91 and 1 at 2.98 Å) and 5 Ag (2 at 2.88, 1 at 2.94 and 2 at 3.04 Å)", "Zn1": "2 Cu at 2.51 Å, 4 Zn (2 at 2.68 and 2 at 3.04 Å) and 6 Ag (4 at 2.73, 1 at 2.91 and 1 at 2.98 Å)", "Zn2": "3 Cu (2 at 2.51 and 1 at 3.06 Å), 6 Zn (2 at 2.68, 2 at 2.69 and 2 at 3.04 Å) and 4 Ag (2 at 2.70, 1 at 2.91 and 1 at 3.03 Å)"}, "lowest_mixture_of_other_formulas": [{"formula": "Cu5Zn8", "space_group": "I-43m", "share_of_atoms": 0.578, "formation_energy_eV_per_atom": -0.126, "structure_is_from": "the Materials Project"}, {"formula": "Ag2Zn", "space_group": "P-62m", "share_of_atoms": 0.267, "formation_energy_eV_per_atom": -0.038, "structure_is_from": "Alexandria"}, {"formula": "Ag", "share_of_atoms": 0.156}], "energy_above_that_mixture_meV_per_atom": 66}, "notes_on_the_results": {"notes": ["DFT reaches this structure both by itself and after a learned potential has taken the relaxation's first steps. No distortion of lower symmetry was looked for, except any that an order of spins or orbitals brings, so the crystal may be unstable against one.", "The crystal's relaxation moved far from the starting structure.", "No lower state came from starting with parallel spins."]}, "run_times": {"relaxation_and_ground_state": ["The learned potential PET-MAD, first guess at the structure, which DFT may not use (9 atoms): 16 s on 4 vCPUs (AMD EPYC).", "r²SCAN single point, 6 runs (9 atoms): from 12 s (80 k-points, spin-polarised) to 18 s (240 k-points, spin-polarised, light settings) on 4 vCPUs (AMD EPYC), summing to 87 s.", "r²SCAN single point, 4 runs (9 atoms): from 8 s (288 k-points, spin-polarised, light settings) to 11 s (675 k-points) on 16 vCPUs (AMD EPYC), summing to 38 s.", "r²SCAN relaxation, 5 runs (9 atoms): from 9 s (120 k-points, 5 steps) to 44 s (675 k-points, 11 steps) on 16 vCPUs (AMD EPYC), summing to 1.7 min.", "r²SCAN single point with band energies (9 atoms, 432 k-points, bands at 464 k-points): 17 s on 16 vCPUs (AMD EPYC).", "Together these used 49 vCPU-minutes."]}}